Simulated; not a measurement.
{"formula": "YbHf2Ir3", "space_group": "P4/mmm", "property": "Mössbauer parameters", "of": {"nucleus": "193Ir"}, "method": {"name": "r²SCAN", "program": "dft", "known_error": "These runs use the DFT code's usual PAW data, as the ground state did."}, "notes": ["The hyperfine field rests on the calculated magnetic order, leaves out its orbital and dipolar parts, which can be as large, and isn't given as a value. It has hardly been tested at this nucleus, and may be several times off.", "Spin–orbit coupling is left out, which can move the gradients at and beside Yb, Hf and Ir. In our tests it moved some heavy elements' by next to nothing, and Bi's in Bi₂Se₃ by over half.", "The gradients are those of the magnetic state, whose order, uneven filling of the orbitals or slight distortion can give a site a gradient or an asymmetry that the structure's symmetry forbids.", "The remaining notes are on the crystal's structure and ground state.", "r²SCAN binds trivalent Yb too weakly, by about 0.6 eV for each Yb atom beyond its usual error, and divalent YbCl₂ by 0.4, in our tests against measurement. It also puts Yb's filled 4f levels too high, which narrows the gap of a compound of divalent Yb or closes it."], "caution": "Some of these results are doubtful; see the notes after them.", "structure": {"cell": {"a": 3.216, "c": 10.552}, "sites": [["Yb", "1a", 0, 0, 0], ["Hf", "2g", 0, 0, 0.3373], ["Ir", "1d", 0.5, 0.5, 0.5], ["Ir", "2h", 0.5, 0.5, 0.1949]], "relaxed_in": "r²SCAN", "starting_structure": "a guess, made by putting other elements into another crystal's structure, and relaxing or resizing it with learned potentials"}, "values": {"sites": {"Ir1": {"isomer_shift_mm_per_s": 1.09, "quadrupole_splitting_mm_per_s": -0.88, "Vzz_1e21_V_per_m2": -5.68, "asymmetry": 0, "Vzz_axis": "along c", "contact_hyperfine_field_T": null}, "Ir2": {"isomer_shift_mm_per_s": 1.24, "quadrupole_splitting_mm_per_s": -0.28, "Vzz_1e21_V_per_m2": -1.84, "asymmetry": 0, "Vzz_axis": "along c", "contact_hyperfine_field_T": null}}, "mean_isomer_shift_mm_per_s": 1.19}, "ground_state": {"method": "r²SCAN", "program": "dft", "energy_above_hull_meV_per_atom": 20, "magnetic_order": "antiferromagnetic"}, "notes_on_the_results": {"notes": ["The parameters are for atoms at rest. Velocities are for the γ ray of 73 keV. The splitting has the sign of eQVzz, for the ground level's tabulated quadrupole moment Q of +751 mb (Stone, IAEA, INDC(NDS)-0833, 2021). A site's number counts its element's sites in the structure's order.", "At Ir1 the calculation gives a contact hyperfine field of zero.", "At Ir2, a coarser mesh of k-points changes the quadrupole splitting by 0.04 mm/s.", "At Ir2 the calculation gives a contact hyperfine field of size 11.8 T.", "The isomer shift is against Ir metal, from the density at the nucleus by a straight line that is fitted to the measured shifts of 7 sites. So few sites make the known error itself unsure, and five of them are complex ions, which we calculated in salts of our own choice.", "The remaining notes are on the crystal's structure and ground state.", "DFT often gives a metal weak moments that the real one lacks, so this one's may not be real.", "Spin–orbit coupling takes the ground state's density of states at the Fermi level from 0.84 to 1.11 per eV per atom. So large a change may come from a sharp peak, and is then unreliable."]}, "run_times": {"this_property": ["r²SCAN single point with electric field gradients (12 atoms, 800 k-points, spin-polarised): 2.6 min on 16 vCPUs (Intel Xeon).", "r²SCAN single point with electric field gradients on a coarser k-mesh as a check (12 atoms, 484 k-points, spin-polarised): 3.3 min on 4 vCPUs (Intel Xeon).", "Together these used 55 vCPU-minutes."]}}